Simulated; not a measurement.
{"formula": "NbV2Pt", "space_group": "Ama2", "property": "magnetic moments under pressure", "method": {"name": "r²SCAN, from cells of slightly less and more volume with the shape and atoms relaxed, at 0 K", "program": "dft", "known_error": "In our tests of r²SCAN on three strongly magnetic metals, the net moment's fall with pressure was within 12% of the measured one in two of them, but three times too small in YFe₂, and in 29 crystals whose d ln m/d ln V was 1 or more, another meta-GGA found no magnetic order in half, and typically differed by a factor of two in the rest."}, "notes": ["The values leave out spin–orbit coupling.", "The remaining notes are on the crystal's structure and ground state.", "r²SCAN can give a metal moments that are too large, or that the real one lacks, and can choose the wrong order."], "caution": "Some of these results are doubtful; see the notes after them.", "structure": {"cell": {"a": 4.945, "b": 7.001, "c": 6.981}, "sites": [["Nb", "4b", 0.25, 0.1286, 0], ["V", "4a", 0, 0, 0.3812], ["V", "4b", 0.25, 0.3801, 0.2492], ["Pt", "4b", 0.25, 0.2468, 0.6257]], "relaxed_in": "r²SCAN", "starting_structure": "a calculated one from the Open Quantum Materials Database"}, "values": {"log_moment_slope_with_log_volume": 3.41, "hydrostatic_bulk_modulus_GPa": 207}, "ground_state": {"method": "r²SCAN", "program": "dft", "energy_above_hull_meV_per_atom": 25, "magnetic_order": "antiferromagnetic"}, "notes_on_the_results": {"notes": ["With 2% less and more volume (steps of 0.02 in ln V), and the shape and atoms relaxed, in the same magnetic order, the pressure changes by +4.34 and −3.96 GPa, which is a bulk modulus of 207 GPa. Each 1% of volume changes a by 0.35%, b by 0.34% and c by 0.32%.", "The integral of the spin density's size, which is 0.48 μB per atom, changes by −5.60% when squeezed and by +8.03% when stretched, so d ln m/d ln V is 3.41.", "Its elastic constants didn't settle whether the structure is mechanically stable, and these results are for it with its symmetry kept."]}, "run_times": {"this_property": ["r²SCAN relaxation in a fixed cell, 6 runs (8 atoms, 700 k-points, spin-polarised): from 50 s (3 steps) to 2.7 min (4 steps) on 16 vCPUs, summing to 12 min."]}}